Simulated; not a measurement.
{"formula": "CaAl2Si2O8", "space_group": "P-1", "property": "elastic stiffness", "method": {"name": "r²SCAN, from the stresses under strains of about 1% with the atoms relaxed, at 0 K", "program": "dft", "known_error": "In our tests of r²SCAN on semiconductors and insulators without moments, the bulk modulus was typically 6% from the measured one (167 crystals), and the shear modulus 4%, mostly too high (57)."}, "notes": ["The constants are the independent ones, in Voigt's notation, with x along a and y in the plane of a and b.", "The first three moduli are a polycrystal's, as Hill's means of Reuss's and Voigt's bounds, and they give the sound speeds and the Debye temperature. The hydrostatic bulk modulus is a single crystal's, in the limit of zero pressure. The minimum conductivity is Cahill's estimate of what vibrations alone would carry in the same solid fully disordered, at high temperature, and isn't the crystal's.", "An elastically stable crystal can still have unstable vibrations.", "The remaining notes are on the crystal's structure and ground state.", "The gap in r²SCAN is typically 20 to 30% too narrow, by our tests."], "values": {"bulk_modulus_GPa": 89.9, "shear_modulus_GPa": 43.7, "young_modulus_GPa": 113, "poisson_ratio": 0.29, "elastically_stable": true, "elastic_constants_GPa": {"C11": 132, "C12": 66.5, "C13": 55.0, "C22": 153, "C23": 81.7, "C33": 144, "C44": 72.0, "C55": 40.5, "C66": 44.8, "C14": -0.2, "C15": 8.1, "C16": -6.2, "C24": -3.0, "C25": 4.0, "C26": -1.5, "C34": -13.1, "C35": 15.1, "C36": -11.7, "C45": -10.0, "C46": -8.3, "C56": 1.4}, "density_g_per_cm3": 2.77, "hydrostatic_bulk_modulus_GPa": 87.1, "bulk_modulus_bounds_GPa": [87.1, 92.7], "shear_modulus_bounds_GPa": [40.9, 46.4], "universal_anisotropy_index": 0.74, "bulk_over_shear_modulus": 2.06, "young_moduli_along_x_y_z_GPa": [97.9, 93.2, 88.8], "linear_compressibilities_along_x_y_z_per_TPa": [4.95, 2.17, 4.36], "longitudinal_sound_speed_km_per_s": 7.32, "transverse_sound_speed_km_per_s": 3.97, "mean_sound_speed_km_per_s": 4.43, "debye_temperature_K": 564, "minimum_lattice_thermal_conductivity_W_per_m_K": 1.5}, "measured": ["Measured: Debye temperature 546 K (298 K, from elastic constants).", "Measured: Poisson's ratio 0.29 (anorthite, 298 K, average over crystal directions).", "Measured: Poisson's ratio 0.308 (anorthite).", "Measured: Young's modulus 99 GPa (Ca-feldspar).", "Measured: bulk modulus 83.1 GPa (anorthite P-1, single crystal, isothermal, K' fixed at 4, Al-Si order parameter 0.85, single-crystal X-ray diffraction).", "Measured: bulk modulus 85 GPa (Ca-feldspar).", "Measured: bulk modulus 84.2 GPa (anorthite, 298 K, adiabatic, Voigt-Reuss-Hill average).", "Measured: density 2.73 g/cm³ (anorthite, average specific gravity of natural mineral).", "Measured: density 2.7 g/cm³ (anorthite, from specific gravity).", "Measured: density 2.75 g/cm³ (anorthite, specific gravity of mineral).", "Measured: longitudinal speed of sound 7.29 km/s (plagioclase, polycrystal).", "Measured: longitudinal speed of sound 7050 m/s (anorthite, 298 K, average over crystal directions).", "Measured: longitudinal speed of sound 7.05 km/s (Ca-feldspar).", "Measured: shear modulus 40 GPa (anorthite, 298 K, average over crystal directions).", "Measured: shear modulus 38 GPa (Ca-feldspar).", "Measured: transverse speed of sound 3.93 km/s (anorthite, polycrystal, 298 K, hot-isostatic-pressed, ambient pressure, ultrasonic interferometry).", "Measured: transverse speed of sound 3.75 km/s (Ca-feldspar)."], "structure": {"cell": {"a": 8.149, "b": 8.765, "c": 9.474, "alpha": 89.68, "beta": 82.3, "gamma": 84.89}, "sites": [["Ca", "2i", 0.1892, 0.0816, 0.0767], ["Ca", "2i", 0.2677, 0.4224, 0.5], ["Al", "2i", 0.0238, 0.7778, 0.555], ["Al", "2i", 0.1114, 0.7278, 0.0475], ["Al", "2i", 0.3802, 0.4324, 0.8101], ["Al", "2i", 0.4997, 0.0598, 0.3112], ["Si", "2i", 0.0016, 0.4458, 0.2061], ["Si", "2i", 0.1064, 0.07, 0.706], ["Si", "2i", 0.4044, 0.7607, 0.4459], ["Si", "2i", 0.4762, 0.7462, 0.9544], ["O", "2i", 0.0066, 0.0651, 0.331], ["O", "2i", 0.0088, 0.7002, 0.8982], ["O", "2i", 0.026, 0.12, 0.8703], ["O", "2i", 0.0664, 0.3778, 0.3531], ["O", "2i", 0.089, 0.2071, 0.5901], ["O", "2i", 0.1337, 0.5592, 0.1377], ["O", "2i", 0.1828, 0.4658, 0.7539], ["O", "2i", 0.2282, 0.6983, 0.5108], ["O", "2i", 0.2924, 0.8255, 0.0217], ["O", "2i", 0.295, 0.0102, 0.7122], ["O", "2i", 0.3725, 0.9148, 0.3596], ["O", "2i", 0.3955, 0.2802, 0.9289], ["O", "2i", 0.4329, 0.1314, 0.1536], ["O", "2i", 0.4455, 0.5958, 0.8723], ["O", "2i", 0.4748, 0.2154, 0.4325], ["O", "2i", 0.4974, 0.3887, 0.6414]], "relaxed_in": "r²SCAN", "starting_structure": "a calculated one from the Materials Project"}, "ground_state": {"method": "r²SCAN", "program": "dft", "energy_above_hull_meV_per_atom": 4, "magnetic_order": "none"}, "run_times": {"this_property": ["r²SCAN relaxation in a fixed cell for the elastic constants, 13 runs (52 atoms, 36 k-points): from 28 s (3 steps) to 66 s (5 steps) on 16 vCPUs (AMD EPYC), summing to 11 min."]}}